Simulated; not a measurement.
{"formula": "La2CuPtO6", "space_group": "C2/m", "property": "altermagnetism and spin splitting", "method": {"name": "r²SCAN+U (U = 3 eV on Cu)", "program": "dft", "known_error": "Its classing of a given order agreed with a second analysis for all 137 antiferromagnets in our tests, so it is as sure as the calculated order and structure."}, "notes": ["These values belong to the calculated collinear order, which may well not be the real one, and another order would have others.", "The values leave out spin–orbit coupling.", "The remaining notes are on the crystal's structure and ground state.", "In our tests on ten oxides and oxychlorides of divalent Cu, the gap in r²SCAN with a U missed measured ones by 0.4 eV on average, and was from 1.0 too narrow to 0.4 too wide.", "r²SCAN+U can choose the wrong magnetic order, or give one to a crystal that really has none.", "Where Cu is beyond divalent, the gap and the moments can be false: r²SCAN with a U gave both to LaCuO₃, whose films are paramagnetic metals (Wang et al., arXiv:2504.07369, 2025)."], "structure": {"cell": {"a": 9.981, "b": 5.413, "c": 5.542, "beta": 122.47}, "sites": [["La", "4i", 0.2521, 0, 0.7653], ["Cu", "2a", 0, 0, 0], ["Pt", "2d", 0, 0.5, 0.5], ["O", "4i", 0.2649, 0, 0.3529], ["O", "8j", 0.0583, 0.2496, 0.8121]], "relaxed_in": "r²SCAN+U (U = 3 eV on Cu)", "starting_structure": "a calculated one from the Alexandria database"}, "values": {"is_altermagnet": false, "largest_spin_moment_within_a_sphere_μB": 0.68}, "ground_state": {"method": "r²SCAN+U", "program": "dft", "energy_above_hull_meV_per_atom": 10, "magnetic_order": "antiferromagnetic"}, "notes_on_the_results": {"notes": ["In the calculated order, spins are parallel out to 5.41 Å, and opposed in all of the Cu–Cu pairs at 5.54 Å and in all at 5.68 Å. The real crystal's pattern can be another.", "It isn't an altermagnet, since a translation takes one spin's atoms to the other's, which makes the two spins' bands the same at every k-point. None of the orders that were searched is one.", "The remaining notes are on the crystal's structure and ground state.", "The crystal lies 10 meV per atom above another structure of this formula, one built by analogy with a form of La₂CuSnO₆, in space group P2_1/m."]}}